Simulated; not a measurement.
{"formula": "YCo2SiC", "space_group": "Cmcm", "property": "plasma frequency and Fermi velocity", "method": {"name": "r²SCAN", "program": "The DFT code and BoltzTraP2 26.3.1", "known_error": "In our tests on 28 metals, its plasma frequencies missed the measured ones by 13% in the median and were mostly too high, most of all in the magnets Fe and FeSn, at 1.7 and 2.6 times the measured."}, "notes": ["BoltzTraP2 interpolated the bands from 672 irreducible k-points. The sums over the Fermi surface are at 300 K, without spin–orbit coupling. The plasma frequency is Drude's, unscreened. All electrons are taken to have one mean free path λ, which isn't calculated. Correlations that make electrons heavier are left out."], "structure": {"cell": {"a": 3.712, "b": 10.397, "c": 6.664}, "sites": [["Y", "4c", 0, 0.4479, 0.25], ["Co", "8f", 0, 0.1635, 0.0564], ["Si", "4c", 0, 0.7274, 0.25], ["C", "4a", 0, 0, 0]], "relaxed_in": "r²SCAN", "starting_structure": "a calculated one from the Alexandria database"}, "values": {"plasma_frequency_eV": 3.12, "rms_fermi_velocity_1e5_m_per_s": 3.75, "resistivity_times_mean_free_path_1e-16_ohm_m2": 20.2, "lowest_plasma_frequency_eV": 2.74, "highest_plasma_frequency_eV": 3.36, "resistivity_times_mean_free_path_along_best_axis_1e-16_ohm_m2": 17.7, "resistivity_times_mean_free_path_along_worst_axis_1e-16_ohm_m2": 27.7}, "ground_state": {"method": "r²SCAN", "program": "dft", "energy_above_hull_meV_per_atom": 0, "magnetic_order": "none"}, "notes_on_the_results": {"notes": ["The plasma frequency is 3.36 eV along c, 3.22 along b and 2.74 along a, with a root mean square of 3.12. On their own k-mesh, these sums have 0.34 states per eV and atom at the Fermi level.", "The resistivity times λ is 17.7 × 10⁻¹⁶ Ω m² along b, 18.0 along c and 27.7 along a, with a harmonic mean of 20.2."]}, "run_times": {"this_property": ["r²SCAN single point with band energies (10 atoms, 384 k-points, bands at 102 k-points): 21 s on 4 vCPUs (AMD EPYC).", "r²SCAN single point with band energies, 4 runs (10 atoms, 384 k-points): from 10 s to 15 s (both of those: bands at 320 k-points) on 16 vCPUs (AMD EPYC), summing to 51 s.", "BoltzTraP2, band interpolation and Boltzmann transport, 3 runs (10 atoms, 5 bands): from 4 s (102 irreducible k-points) to 7 s (672 irreducible k-points) on 4 vCPUs (AMD EPYC), summing to 16 s.", "Together these used 16 vCPU-minutes."]}}